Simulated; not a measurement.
{"formula": "Zn2AsAt", "space_group": "I-42d", "property": "spin–orbit splittings at the band edges", "method": {"name": "r²SCAN with spin–orbit coupling", "program": "dft", "known_error": "In our tests on 11 semiconductors with no atom heavier than tellurium, r²SCAN's split-off energies were typically 5% under the measured ones (in Carrier and Wei, arXiv:cond-mat/0403409), while its gaps are usually too narrow, and its spin splittings have had only one test against measurement (Sakano et al., arXiv:1205.3005)."}, "notes": ["The bands, and so the gap, were made self-consistent with spin–orbit coupling, with no atom moved.", "The remaining notes are on the crystal's structure and ground state.", "Nearly all the compounds of At from which the hull is built are copies of like elements' compounds, so a missing competing phase is likelier than usual.", "Spin–orbit coupling, left out unless a result names it, is strong in At. In our r²SCAN tests it raised four astatides' formation energies by 0.2 eV per At atom, lowered KAtF₄'s by as much, and narrowed the astatides' gaps by up to 0.9 eV.", "The ground state's two gaps alone don't show whether spin–orbit coupling has inverted the bands.", "The gap in r²SCAN+rVV10 is typically 20 to 30% too narrow, by our tests.", "With spin–orbit coupling a gap in r²SCAN+rVV10 is usually too narrow, unless the bands are inverted, so it needn't be nearer the real one than the gap without."], "caution": "Some of these results are doubtful; see the notes after them.", "values": {"r²SCAN_gap_without_the_coupling_eV": 1.24, "r²SCAN_gap_with_the_coupling_eV": 0.79, "valence_top_at": "Γ", "conduction_bottom_at": "Γ", "valence_split_off_energy_eV": 1.31, "valence_spin_splitting_meV": 0, "valence_spin_splitting_coefficient_α_eV_Å": "under 0.05", "conduction_spin_splitting_meV": 0, "conduction_spin_splitting_coefficient_α_eV_Å": "under 0.05"}, "structure": {"cell": {"a": 6.094, "c": 12.009}, "sites": [["Zn", "8d", 0.1673, 0.25, 0.125], ["As", "4a", 0, 0, 0], ["At", "4b", 0, 0, 0.5]], "relaxed_in": "r²SCAN+rVV10", "starting_structure": "a guess, made by putting other elements into another crystal's structure, with its cell estimated from like compounds, by learned potentials and a fit to DFT's volumes"}, "ground_state": {"method": "r²SCAN+rVV10", "program": "dft", "energy_above_hull_meV_per_atom": 0, "magnetic_order": "none"}, "notes_on_the_results": {"notes": ["In so narrow a gap the coupling may have inverted the bands, which this calculation doesn't check.", "Without the coupling, the valence edge at Γ has three levels within 240 meV. With it, the second pair of levels there lies 117 meV lower than the first, and the third 1.38 eV lower. That fits one threefold level which the crystal field has split, with a split-off energy of 1.31 eV, though the levels' orbitals weren't examined.", "Without the coupling, the conduction edge isn't a threefold level that lies clear of the other bands, so it gets no split-off energy.", "Spins at the valence edge: the band's two branches lie within 1 meV of each other. Near Γ they have no splitting that is linear in k, or one with a coefficient under 0.05 eV Å. The fit gives about 0.033, which is too small to be resolved here.", "Spins at the conduction edge: the band's two branches lie within 1 meV of each other. Near Γ they have no splitting that is linear in k, or one with a coefficient under 0.05 eV Å. The fit gives about 0.030, which is too small to be resolved here."]}, "run_times": {"this_property": ["r²SCAN single point, 2 runs (8 atoms): 17 s (75 k-points) and 29 s (200 k-points) on 4 vCPUs (Intel Xeon).", "r²SCAN single point with band energies, 2 runs (8 atoms, 75 k-points): 16 s (bands at 49 k-points) and 17 s (bands at 3 k-points) on 4 vCPUs.", "r²SCAN+SOC single point with band energies (8 atoms, 75 k-points, with a search for the band edges over many further k-points): 3.5 min on 16 vCPUs (Intel Xeon).", "Together these used 62 vCPU-minutes."]}}